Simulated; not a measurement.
{"formula": "Ca3Ag2Zn4", "space_group": "C2/m", "property": "plasma frequency and Fermi velocity", "method": {"name": "r²SCAN", "program": "The DFT code and BoltzTraP2 26.3.1", "known_error": "In our tests on 28 metals, its plasma frequencies missed the measured ones by 13% in the median and were mostly too high, most of all in the magnets Fe and FeSn, at 1.7 and 2.6 times the measured."}, "notes": ["BoltzTraP2 interpolated the bands from 6620 irreducible k-points. The sums over the Fermi surface are at 300 K, without spin–orbit coupling. The plasma frequency is Drude's, unscreened. All electrons are taken to have one mean free path λ, which isn't calculated. Correlations that make electrons heavier are left out."], "structure": {"cell": {"a": 10.622, "b": 4.506, "c": 8.689, "beta": 105.91}, "sites": [["Ca", "2a", 0, 0, 0], ["Ca", "4i", 0.3832, 0, 0.6256], ["Ag", "4i", 0.2973, 0, 0.24], ["Zn", "4i", 0.0894, 0, 0.6324], ["Zn", "4i", 0.2706, 0, 0.9255]], "relaxed_in": "r²SCAN", "starting_structure": "a calculated one from the Alexandria database"}, "values": {"plasma_frequency_eV": 4.51, "rms_fermi_velocity_1e5_m_per_s": 5.78, "resistivity_times_mean_free_path_1e-16_ohm_m2": 15.5, "lowest_plasma_frequency_eV": 3.01, "highest_plasma_frequency_eV": 5.25, "resistivity_times_mean_free_path_along_best_axis_1e-16_ohm_m2": 11.9, "resistivity_times_mean_free_path_along_worst_axis_1e-16_ohm_m2": 27.6}, "ground_state": {"method": "r²SCAN", "program": "dft", "energy_above_hull_meV_per_atom": 46, "magnetic_order": "none"}, "notes_on_the_results": {"notes": ["The plasma frequency is 5.25 eV at 5° from the normal to the ab plane, 4.93 along b and 3.01 at 5° from a, with a root mean square of 4.51. On their own k-mesh, these sums have 0.52 states per eV and atom at the Fermi level.", "The resistivity times λ is 11.9 × 10⁻¹⁶ Ω m² normal to the ab plane, 13.6 along b and 27.6 along a, with a harmonic mean of 15.5."]}, "run_times": {"this_property": ["r²SCAN single point with band energies, 13 runs (9 atoms, 240 k-points): from 11 s (bands at 314 k-points) to 38 s (bands at 1,171 k-points) on 16 vCPUs, summing to 5.2 min.", "BoltzTraP2, band interpolation and Boltzmann transport, 4 runs (9 atoms): from 6 s (5 bands, 113 irreducible k-points) to 26 s (7 bands, 2,341 irreducible k-points) on 4 vCPUs (Intel Xeon), summing to 47 s.", "BoltzTraP2, band interpolation and Boltzmann transport (9 atoms, 7 bands, 6,620 irreducible k-points): 2.8 min on 32 vCPUs (AMD EPYC).", "Together these used 2.9 vCPU-hours."]}}